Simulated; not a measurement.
{"formula": "Ba12SrCa6", "space_group": "R-3", "property": "magnetic ground state among collinear orders", "method": {"name": "r²SCAN", "program": "dft", "known_error": "On metals with no moment on V to Ni or in an f shell in our tests, it told rightly whether a magnet has a net moment or is an antiferromagnet in 4 of 7, gave moments to 7 of 18 that have no magnetic order, and made weak magnets' moments several times too large. Its competing phases and elements may have used any of our builds. Put on one zero, their energies agreed within 0.13 meV per atom in nine of ten, but about one magnetic run in fifty ended in another state."}, "notes": ["The moments are spins alone, and a site's is that within a sphere whose radius is about 0.4 of its atom's shortest bond.", "A label such as Ba2 counts that element's sites, in the structure's order."], "caution": "Some of these results are doubtful; see the notes after them.", "structure": {"cell": {"a": 14.587, "c": 18.639}, "sites": [["Ba", "18f", 0.0296, 0.1887, 0.8123], ["Ba", "18f", 0.0572, 0.846, 0.411], ["Sr", "3a", 0, 0, 0], ["Ca", "18f", 0.0372, 0.4418, 0.7013]], "relaxed_in": "r²SCAN", "starting_structure": "a calculated one from the Alexandria database"}, "values": {"magnetic_order": "ferromagnetic", "kind_of_order_is_decided_in_this_method": false, "net_moment_μB_per_formula_unit": 0.84, "magnetisation_T": 0.009, "site_moments_μB": {"Ba2": 0.07, "Sr": -0.15, "Ca": 0.05}, "spin_polarisation_at_fermi_level_percent": -13, "list_of_orders": [{"order": "parallel spins", "energy_meV_per_magnetic_atom": 0}, {"order": "no moments", "energy_meV_per_magnetic_atom": 593}]}, "ground_state": {"method": "r²SCAN", "program": "dft", "energy_above_hull_meV_per_atom": 46}, "notes_on_the_results": {"notes": ["By their coarse meshes of k-points, the list's energies can be several meV off.", "The polarisation is averaged over about 0.1 eV, and is negative since it favours the minority spin.", "Another structure of this formula, one from Alexandria in space group R-3 too but with its atoms arranged differently, lies 18 meV per atom below the crystal.", "The magnetic order is undecided, since no order with opposed spins was tried. The values are for parallel spins. DFT often gives a metal weak moments that the real one lacks, so this one's may not be real.", "This is the lowest state found from two collinear starts. The list's distances and energies, per Sr, are from rougher runs with fewer k-points, on the structure relaxed from parallel spins. With the two compared states relaxed and with the full k-points, the best other state lies 578 meV per Sr higher. Most of the moment lies outside the spheres of the atoms that count as magnetic, so these energies aren't couplings between those atoms' spins."]}}